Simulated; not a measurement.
{"formula": "Mg2Cu4Au3", "space_group": "C2/m", "property": "relaxed structure and formation energy", "method": {"name": "r²SCAN", "program": "our DFT code", "known_error": "On alloys and other crystals with few anions or none in our tests, it missed measured formation enthalpies by 0.05 eV per atom and volumes by 1.5% on average. Its competing phases and elements may have used any of our builds. Put on one zero, their energies agreed within 0.13 meV per atom in nine of ten, but about one magnetic run in fifty ended in another state."}, "notes": ["A learned potential took the relaxation's first steps, and DFT finished it. No distortion of lower symmetry was looked for, except any that an order of spins or orbitals brings, so the crystal may be unstable against one.", "The values with spin–orbit coupling rest on a further run, with no atom moved. All the others leave it out. In our tests on six compounds, our DFT code and VASP differed by 0.01 eV per atom on average in the coupling's effect on the formation energy.", "The hull is built from a list of measured and predicted phases of these elements, in the same method. Most of those were relaxed by a learned potential and then loosely by DFT, which in a few left the potential's cell as it was.", "In our tests the cohesive energies of 22 transition metals missed by 0.4 eV per atom on average, and a compound carries its elements' errors in proportion.", "The states at the Fermi level are averaged over about 0.1 eV.", "A label such as Cu1 counts that element's sites, in the structure's order.", "The formation energy is relative to hcp Mg, fcc Cu and fcc Au.", "Our list of phases has no other structure of this formula, so none was compared."], "values": {"formation_energy_eV_per_atom": -0.218, "energy_above_hull_meV_per_atom": 78, "cohesive_energy_eV_per_atom": 3.47, "band_gap_eV": 0.0, "states_at_fermi_level_per_eV_per_atom": 0.26, "unenhanced_sommerfeld_coefficient_mJ_per_K2_per_mol_of_atoms": 0.62, "density_g_per_cm3": 11.18, "volume_Å3_per_atom": 14.74, "magnetic_order": "none", "formation_energy_with_spin_orbit_eV_per_atom": -0.23, "band_gap_with_spin_orbit_eV": 0.0, "states_at_fermi_level_with_spin_orbit_per_eV_per_atom": 0.27, "dimensions_of_bonding": 3, "is_polar": false, "nearest_neighbours_Å": {"Cu–Au": 2.68, "Cu–Cu": 2.68, "Mg–Cu": 2.69}, "neighbours": {"Mg": "7 Cu at 2.69 to 2.79 Å and 5 Au (2 at 2.71, 2 at 2.74 and 1 at 2.83 Å) [cuboctahedron]", "Cu1": "6 Au at 2.69 to 2.83 Å, 3 Mg (1 at 2.74 and 2 at 2.76 Å) and 3 Cu (1 at 2.75 and 2 at 2.76 Å) [cuboctahedron]", "Cu2": "4 Cu (2 at 2.68 and 2 at 2.76 Å), 4 Au (1 at 2.68, 1 at 2.74 and 2 at 2.75 Å) and 4 Mg (1 at 2.69, 1 at 2.75 and 2 at 2.79 Å) [cuboctahedron]", "Au1": "8 Cu (2 at 2.73, 2 at 2.74 and 4 at 2.75 Å) and 4 Mg at 2.74 Å [cuboctahedron]", "Au2": "6 Cu at 2.68 to 2.83 Å, 3 Mg (2 at 2.71 and 1 at 2.83 Å) and 3 Au (1 at 2.77 and 2 at 2.87 Å) [cuboctahedron]"}, "shortest_distances_of_other_pairs_Å": {"Mg–Mg": 3.83}, "lowest_mixture_of_other_formulas": [{"formula": "Mg2Au3", "space_group": "I4/mmm", "share_of_atoms": 0.556, "formation_energy_eV_per_atom": -0.533, "structure_is_from": "Alexandria"}, {"formula": "Cu", "share_of_atoms": 0.444}], "energy_above_that_mixture_meV_per_atom": 78}, "structure": {"cell": {"a": 8.739, "b": 3.908, "c": 8.205, "beta": 108.74}, "sites": [["Mg", "4i", 0.3368, 0, 0.7784], ["Cu", "4i", 0.0055, 0, 0.6691], ["Cu", "4i", 0.3306, 0, 0.1044], ["Au", "2a", 0, 0, 0], ["Au", "4i", 0.333, 0, 0.432]], "relaxed_in": "r²SCAN", "before_relaxation": {"source": "a calculated one from the Alexandria database", "space_group": "C2/m", "cell": {"a": 8.889, "b": 3.918, "c": 8.337, "beta": 108.53}, "sites": [["Mg", "4i", 0.3364, 0, 0.7783], ["Cu", "4i", 0.005, 0, 0.6692], ["Cu", "4i", 0.3307, 0, 0.1049], ["Au", "2a", 0, 0, 0], ["Au", "4i", 0.3333, 0, 0.4324]]}}, "notes_on_the_results": {"notes": ["No lower state came from starting with parallel spins."]}, "run_times": {"relaxation_and_ground_state": ["The learned potential PET-MAD, first guess at the structure, which DFT may not use (9 atoms): 12 s on 4 vCPUs (Intel Xeon).", "Our DFT code, r²SCAN single point, 4 runs (9 atoms): from 11 s (72 k-points, spin-polarised) to 19 s (240 k-points, spin-polarised, light settings) on 4 vCPUs (AMD EPYC), summing to 59 s.", "Our DFT code, r²SCAN single point (9 atoms, 675 k-points): 9 s on 16 vCPUs (AMD EPYC).", "Our DFT code, r²SCAN relaxation, 2 runs (9 atoms): 13 s (288 k-points, 5 steps) and 23 s (675 k-points, 6 steps) on 16 vCPUs (AMD EPYC).", "Our DFT code, r²SCAN single point with band energies (9 atoms, 320 k-points, bands at 482 k-points): 15 s on 16 vCPUs (AMD EPYC).", "Our DFT code, r²SCAN single point with density of states (9 atoms, 144 k-points, 1,152-point k-mesh for the density of states): 11 s on 16 vCPUs (AMD EPYC).", "Our DFT code, r²SCAN+SOC single point with density of states (9 atoms, 144 k-points, 1,152-point k-mesh for the density of states): 37 s on 16 vCPUs (AMD EPYC).", "Together these used 34 vCPU-minutes."]}}